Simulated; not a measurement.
{"material": "amorphous SiO₂/largely crystalline HfO₂ with an oxide layer of 75% Al and 25% W", "family": "dipole layers between amorphous silica and largely crystalline hafnia", "design": {"dopant": "W", "codopant": "Al", "share": 75}, "added_cations_1e14_per_cm2": {"Al": 5.44, "W": 1.81}, "method": "Learned potentials made this structure. NEP89 quenched the two films, and PET-MAD relaxed them, and then, with every mass set to 25 u, melted the middle of the stack at 5000 K, held it at 3200 K for 4.5 ps, cooled it to 1400 K in 9 ps and then to 100 K, and relaxed it. r²SCAN at 500 eV (PAW, Γ point, dipole correction) then relaxed it for up to 12 steps, towards 0.12 eV/Å. Atoms tagged 0 stayed where the potentials put them, and those tagged 2 moved as one body. The undoped stacks' and crystalline oxides' values were calculated beforehand in the DFT code, with the same PAW files. A threshold shift is the vacuum step of a blank, which is the same stack with a layer of HfO₂, less this stack's.", "check_against_measurements": "This method missed its check: for six elements, differences between mean shifts were 0.32 V off, where 0.25 was allowed and predicting no change gives 0.44. That supports a large change's direction, and not its size. The other quantities are unchecked. Measured with Al alone, in other stacks: +40 mV for each 10¹⁴/cm² (Suarez-Segovia et al., IEEE Electron Device Letters), and +0.12 V for 0.56 nm of its oxide (Zheng et al., IEEE Transactions on Electron Devices, 2022). No measured shift was compared for W.", "limits": "There is no silicon channel, gate metal or fixed charge, and the layer was put at the interface by hand. The potentials have no explicit long-range electrostatics. PET-MAD's energies favour large dipoles more than r²SCAN's do, so it probably exaggerates differences between layers. The slab's free faces can set its gap. The melt's height is fixed by an assumed volume for each oxide, which the added thickness mostly repeats.", "note": "This is one small glass. Its step scatters from glass to glass by 0.6 to 1.2 V, depending on the layer, so only the mean of many is a prediction. A state's shares are as the DFT code divides it among the atoms, and another division would give other shares.", "zero_of_the_shifts": "The blank only adds HfO₂ to HfO₂, which should shift nothing, yet its vacuum step lies 0.26 ± 0.05 V from that of the stack with no layer, for an unknown cause. So the zero of these shifts is unsure by about that much, and those from the blank were mostly more negative than the measured ones.", "threshold_shift_of_all_cells_V": {"mean": 0.065, "standard_error": 0.077, "cells": 125, "mean_from_the_stack_with_no_layer": 0.329}, "r2SCAN": {"vacuum_step_hafnia_less_silica_eV": -0.778, "slab_gap_eV": 3.207, "highest_filled_state_shares": {"Si": 0.0, "O": 0.94, "Hf": 0.05, "Al": 0.0, "W": 0.01}, "lowest_empty_state_shares": {"Si": 0.01, "O": 0.43, "Hf": 0.01, "Al": 0.01, "W": 0.54}, "threshold_shift_V": -1.001, "largest_force_left_eV_per_angstrom": 0.109, "dopants": {"Al": {"effective_coordination_number": 4.2, "oxygen_bond_angstrom": 1.792, "share_of_its_oxygens_on_Si": 0.21, "share_of_its_oxygens_on_Hf": 0.63}, "W": {"effective_coordination_number": 4.13, "oxygen_bond_angstrom": 1.804, "share_of_its_oxygens_on_Si": 0.11, "share_of_its_oxygens_on_Hf": 0.56}}, "Si_O_Si_bridges": 45, "oxygens_on_one_Si": 6, "O_O_bonds": 0}, "structure_from_the_learned_potentials": {"cell_angstrom": [10.5, 10.5, 29.0], "elements": "Si O O Si O O O O O O O O O O Si O O O O Si O Si O Si O O O Si O O Si O Si Si O O O O O Si O O Si Si Si Si Si O O O O O O Si Si O O O Si Si Si Si O O O O O O Si Si O O O O O Hf O O Hf Hf O O O Hf Hf O Hf O Hf O O Hf O O O O O O O O O O Hf Hf O Hf O Hf Hf Hf O O Hf O O O O O O O O Hf O O O O O O Hf O O Hf O Hf Hf O Hf O Hf Hf Hf O O O Al O Al O O Al O O O O Al Al O O O O W O O Al O O W", "tags": "01100000110010110111111101010010011001101110101111100110110000110000011012222112121222122211122222122121112111112111221112112121122211112221212211111111111111111111111", "positions_angstrom": [[5.218, 5.362, 8.024], [2.208, 6.904, 11.404], [7.771, 3.679, 9.231], [4.324, 3.213, 6.135], [1.137, 1.319, 5.951], [6.629, 0.207, 6.153], [0.399, 10.289, 8.105], [4.559, 6.758, 7.465], [2.144, 4.884, 9.633], [2.678, 2.5, 13.21], [2.836, 3.386, 5.493], [2.194, 7.564, 6.681], [1.001, 8.769, 10.082], [7.838, 1.337, 8.27], [1.402, 3.45, 9.32], [8.756, 6.011, 9.835], [4.456, 1.588, 6.264], [8.989, 8.745, 9.734], [5.029, 7.271, 11.697], [9.009, 2.83, 12.486], [5.431, 5.524, 9.628], [4.586, 9.645, 9.358], [4.169, 10.479, 10.677], [5.461, 0.645, 11.443], [0.028, 6.51, 5.532], [8.872, 4.429, 12.529], [10.154, 7.907, 7.686], [1.02, 7.953, 11.472], [5.563, 3.87, 5.259], [4.366, 4.037, 7.557], [1.484, 2.896, 12.195], [4.326, 9.26, 6.312], [7.028, 4.199, 5.96], [9.055, 4.656, 9.015], [10.071, 7.258, 11.672], [3.38, 8.829, 8.677], [7.637, 2.713, 6.169], [5.849, 8.678, 9.729], [5.018, 1.544, 12.644], [1.472, 2.885, 6.229], [3.88, 4.912, 11.616], [7.541, 7.59, 11.538], [6.136, 8.367, 11.292], [0.607, 7.782, 6.362], [2.391, 5.323, 11.191], [0.201, 0.11, 6.483], [8.838, 7.386, 10.625], [6.41, 5.14, 12.176], [0.062, 2.343, 12.748], [7.649, 7.191, 14.271], [6.231, 9.806, 12.049], [1.792, 2.91, 7.821], [9.182, 0.542, 6.172], [5.246, 5.686, 11.26], [7.658, 2.122, 9.724], [9.522, 5.233, 7.582], [6.279, 1.546, 10.371], [1.763, 2.476, 10.608], [10.381, 8.952, 8.918], [7.81, 1.194, 6.669], [5.103, 0.162, 6.705], [3.623, 8.076, 7.251], [10.314, 3.741, 9.469], [8.619, 2.073, 11.066], [5.194, 0.178, 8.313], [0.514, 9.245, 5.648], [6.644, 5.122, 7.256], [0.252, 3.848, 5.756], [9.777, 5.136, 5.995], [4.166, 2.235, 13.83], [1.378, 4.523, 12.155], [8.309, 4.967, 5.273], [9.69, 1.254, 16.337], [5.462, 8.335, 21.917], [5.463, 5.616, 21.732], [1.965, 6.87, 23.314], [1.964, 5.616, 21.732], [7.249, 5.296, 17.557], [0.189, 8.266, 18.218], [5.46, 1.615, 23.305], [7.244, 7.046, 19.45], [3.71, 0.322, 23.67], [3.722, 9.976, 20.012], [7.211, 9.452, 22.202], [0.212, 4.207, 22.22], [1.959, 3.09, 21.923], [8.224, 6.215, 16.22], [7.208, 2.762, 23.74], [8.958, 1.615, 23.308], [8.961, 3.093, 21.927], [7.018, 10.309, 15.315], [3.485, 3.228, 18.305], [7.361, 1.602, 19.244], [7.21, 8.016, 23.736], [1.955, 0.366, 21.719], [8.965, 5.621, 21.738], [8.958, 0.368, 21.719], [1.963, 8.337, 21.916], [3.719, 4.444, 20.045], [0.209, 2.761, 23.741], [5.46, 0.364, 21.718], [3.466, 9.703, 17.038], [3.711, 4.205, 22.212], [1.906, 0.285, 19.598], [2.136, 7.56, 18.009], [5.454, 5.819, 19.448], [3.713, 8.018, 23.735], [2.165, 6.072, 19.68], [7.116, 3.265, 18.065], [0.445, 3.276, 18.513], [7.239, 4.443, 20.022], [0.008, 1.594, 19.458], [5.462, 6.868, 23.315], [4.836, 1.519, 17.996], [1.994, 4.666, 18.173], [2.601, 2.104, 19.599], [7.208, 0.32, 23.675], [3.715, 5.573, 23.687], [1.079, 10.157, 17.803], [5.088, 8.661, 15.507], [0.169, 4.46, 20.111], [3.712, 9.453, 22.198], [7.103, 2.311, 16.195], [4.726, 6.717, 17.527], [7.212, 5.573, 23.692], [7.193, 9.671, 20.129], [8.962, 8.339, 21.924], [0.234, 9.59, 20.101], [8.959, 0.333, 19.644], [5.462, 3.089, 21.921], [0.22, 5.574, 23.695], [1.958, 1.615, 23.307], [8.896, 9.33, 18.288], [5.532, 0.355, 19.565], [8.921, 5.652, 19.467], [2.716, 7.334, 15.363], [0.213, 9.455, 22.2], [0.207, 0.32, 23.676], [8.964, 6.872, 23.321], [5.123, 0.153, 16.342], [7.211, 4.207, 22.217], [1.438, 0.137, 15.066], [3.709, 2.762, 23.736], [0.216, 8.018, 23.734], [0.876, 0.931, 16.588], [10.491, 8.306, 15.729], [6.807, 3.257, 14.709], [3.895, 6.954, 19.96], [8.063, 2.224, 13.778], [7.284, 8.543, 18.463], [7.638, 4.779, 14.826], [0.227, 6.973, 19.767], [9.371, 10.252, 14.082], [5.958, 9.655, 18.034], [8.33, 1.049, 15.261], [7.697, 5.612, 13.225], [4.077, 1.211, 15.068], [5.286, 4.088, 18.172], [1.175, 8.87, 12.818], [7.374, 7.907, 16.728], [0.369, 9.406, 14.402], [5.129, 3.433, 14.322], [9.633, 6.546, 17.612], [6.818, 8.534, 15.163], [9.124, 3.858, 18.112], [1.738, 2.349, 17.131], [3.606, 7.888, 16.724]]}, "structure_after_r2SCAN": {"cell_angstrom": [10.5, 10.5, 29.0], "elements": "Si O O Si O O O O O O O O O O Si O O O O Si O Si O Si O O O Si O O Si O Si Si O O O O O Si O O Si Si Si Si Si O O O O O O Si Si O O O Si Si Si Si O O O O O O Si Si O O O O O Hf O O Hf Hf O O O Hf Hf O Hf O Hf O O Hf O O O O O O O O O O Hf Hf O Hf O Hf Hf Hf O O Hf O O O O O O O O Hf O O O O O O Hf O O Hf O Hf Hf O Hf O Hf Hf Hf O O O Al O Al O O Al O O O O Al Al O O O O W O O Al O O W", "tags": "01100000110010110111111101010010011001101110101111100110110000110000011012222112121222122211122222122121112111112111221112112121122211112221212211111111111111111111111", "positions_angstrom": [[5.218, 5.362, 8.024], [2.208, 6.75, 11.333], [7.817, 3.673, 9.27], [4.324, 3.213, 6.135], [1.137, 1.319, 5.951], [6.629, 0.207, 6.153], [0.399, 10.289, 8.105], [4.559, 6.758, 7.465], [2.253, 4.742, 9.669], [2.693, 2.283, 13.191], [2.836, 3.386, 5.493], [2.194, 7.564, 6.681], [1.04, 8.672, 10.01], [7.838, 1.337, 8.27], [1.422, 3.381, 9.335], [8.771, 6.032, 9.837], [4.456, 1.588, 6.264], [9.004, 8.778, 9.748], [5.065, 7.218, 11.72], [9.055, 2.576, 12.428], [5.416, 5.517, 9.62], [4.573, 9.654, 9.357], [4.161, 10.515, 10.658], [5.479, 0.657, 11.399], [0.028, 6.51, 5.532], [8.943, 4.174, 12.459], [10.154, 7.907, 7.686], [1.074, 7.845, 11.387], [5.563, 3.87, 5.259], [4.366, 4.037, 7.557], [1.512, 2.717, 12.181], [4.326, 9.26, 6.312], [7.028, 4.199, 5.96], [9.087, 4.667, 9.036], [10.089, 7.26, 11.664], [3.38, 8.829, 8.677], [7.637, 2.713, 6.169], [5.811, 8.665, 9.732], [5.112, 1.66, 12.545], [1.472, 2.885, 6.229], [3.952, 4.842, 11.677], [7.546, 7.639, 11.518], [6.123, 8.356, 11.289], [0.607, 7.782, 6.362], [2.454, 5.173, 11.228], [0.201, 0.11, 6.483], [8.842, 7.41, 10.632], [6.496, 5.045, 12.069], [0.106, 2.119, 12.724], [7.874, 6.838, 14.154], [6.188, 9.804, 12.031], [1.792, 2.91, 7.821], [9.182, 0.542, 6.172], [5.284, 5.642, 11.256], [7.693, 2.098, 9.707], [9.522, 5.233, 7.582], [6.308, 1.544, 10.332], [1.743, 2.34, 10.576], [10.381, 8.952, 8.918], [7.81, 1.194, 6.669], [5.103, 0.162, 6.705], [3.623, 8.076, 7.251], [10.356, 3.769, 9.487], [8.716, 1.89, 10.969], [5.194, 0.178, 8.313], [0.514, 9.245, 5.648], [6.644, 5.122, 7.256], [0.252, 3.848, 5.756], [9.777, 5.136, 5.995], [4.173, 2.019, 13.814], [1.446, 4.349, 12.179], [8.309, 4.967, 5.273], [9.725, 0.827, 16.181], [5.62, 7.937, 21.675], [5.621, 5.218, 21.491], [2.123, 6.472, 23.073], [2.122, 5.219, 21.491], [7.348, 4.978, 17.495], [0.376, 7.896, 17.98], [5.618, 1.217, 23.064], [7.409, 6.671, 19.307], [3.868, -0.076, 23.429], [3.838, 9.596, 19.78], [7.369, 9.054, 21.961], [0.37, 3.81, 21.978], [2.117, 2.692, 21.682], [8.338, 5.815, 16.102], [7.366, 2.364, 23.498], [9.116, 1.217, 23.067], [9.119, 2.695, 21.686], [7.068, 9.909, 15.173], [3.624, 2.834, 18.031], [7.463, 1.175, 18.996], [7.369, 7.618, 23.495], [2.113, -0.032, 21.478], [9.124, 5.223, 21.497], [9.116, -0.03, 21.478], [2.122, 7.939, 21.674], [3.887, 4.044, 19.788], [0.367, 2.363, 23.5], [5.618, -0.034, 21.477], [3.477, 9.127, 16.6], [3.869, 3.807, 21.971], [2.046, -0.062, 19.373], [2.285, 7.109, 17.724], [5.634, 5.38, 19.195], [3.871, 7.62, 23.494], [2.35, 5.691, 19.435], [7.365, 2.883, 17.907], [0.616, 2.931, 18.288], [7.456, 4.019, 19.814], [0.086, 1.223, 19.15], [5.62, 6.47, 23.074], [4.783, 0.984, 17.758], [2.168, 4.306, 17.923], [2.603, 1.803, 19.318], [7.366, -0.078, 23.434], [3.873, 5.175, 23.446], [1.247, 9.806, 17.575], [5.238, 8.11, 15.267], [0.322, 4.088, 19.88], [3.87, 9.055, 21.957], [7.217, 1.929, 16.053], [4.864, 6.169, 17.294], [7.37, 5.176, 23.451], [7.332, 9.272, 19.883], [9.12, 7.941, 21.683], [0.394, 9.227, 19.858], [9.102, -0.071, 19.405], [5.62, 2.691, 21.679], [0.378, 5.176, 23.454], [2.116, 1.217, 23.066], [9.045, 8.917, 18.074], [5.649, -0.063, 19.314], [9.089, 5.322, 19.264], [2.946, 6.544, 15.094], [0.371, 9.057, 21.959], [0.365, -0.078, 23.434], [9.122, 6.474, 23.079], [5.108, -0.361, 16.126], [7.369, 3.809, 21.976], [1.455, -0.005, 14.83], [3.867, 2.364, 23.495], [0.374, 7.62, 23.493], [0.926, 0.602, 16.423], [10.698, 8.075, 15.507], [6.789, 2.914, 14.648], [4.085, 6.558, 19.694], [8.065, 1.935, 13.648], [7.417, 8.157, 18.304], [7.628, 4.423, 14.73], [0.402, 6.615, 19.539], [9.348, 9.978, 13.864], [6.011, 9.179, 17.828], [8.354, 0.679, 15.099], [7.775, 5.298, 13.172], [4.166, 0.765, 14.819], [5.491, 3.549, 17.996], [1.358, 8.774, 12.688], [7.508, 7.506, 16.586], [0.408, 9.236, 14.204], [5.066, 3.173, 14.514], [9.799, 6.2, 17.385], [6.98, 8.135, 15.025], [9.319, 3.566, 17.793], [1.836, 2.017, 16.853], [3.757, 7.289, 16.403]]}, "run_times": ["melt and quench of 2 cells with the learned potential PET-MAD, 64 runs (167 atoms): 2,477 to 5,431 s each on 4 vCPUs (AMD EPYC, Intel Xeon).", "r²SCAN relaxation, 128 runs (167 atoms): 90 to 1,024 s each on 16 vCPUs (AMD EPYC, Intel Xeon).", "HSE06 single point, 4 runs (167 atoms): 403 to 511 s each on 16 vCPUs (AMD EPYC)."]}